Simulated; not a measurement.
{"formula": "C8H4O4Sn", "space_group": "C2", "property": "Bader charges", "method": {"name": "r²SCAN+rVV10, with Bader's analysis of the density", "program": "our DFT code", "known_error": "In our tests on over 100 crystals, our DFT code's and VASP's mean charges of an element differed by 0.01 e in the median, and by about 0.3 e at most, in perchlorates, where our DFT code's match a calculation with all the electrons."}, "notes": ["Sites are numbered by element in the order of the structure's list, and are given only where an element's atoms differ by 0.05 e or more.", "A Bader charge is not an oxidation state: in a salt it's usually smaller, and in an alloy it also counts how the atoms share the space.", "Our own script averages the atoms' charges, and gives any maximum of the density on a bond between two like atoms of a non-metal or metalloid to those atoms.", "The values leave out spin–orbit coupling.", "The remaining notes are on the crystal's structure and ground state.", "The gap in r²SCAN+rVV10 is typically 20 to 30% too narrow, by our tests."], "structure": {"cell": {"a": 14.114, "b": 4.783, "c": 12.671, "beta": 118.56}, "sites": [["Sn", "4c", 0.1362, -0.0147, 0.045], ["H", "4c", 0.0849, 0.0389, 0.6417], ["H", "4c", 0.0999, 0.2273, 0.473], ["H", "4c", 0.2079, 0.6442, 0.296], ["H", "4c", 0.247, 0.0349, 0.4395], ["C", "4c", 0.0199, 0.3993, 0.1557], ["C", "4c", 0.02, 0.9506, 0.6536], ["C", "4c", 0.0401, 0.6277, 0.244], ["C", "4c", 0.0428, 0.739, 0.7377], ["C", "4c", 0.0839, 0.057, 0.4101], ["C", "4c", 0.1445, 0.7332, 0.3102], ["C", "4c", 0.1572, 0.6424, 0.8043], ["C", "4c", 0.1663, 0.9492, 0.3916], ["O", "4c", 0.0736, 0.2927, 0.8946], ["O", "4c", 0.0969, 0.3326, 0.1366], ["O", "4c", 0.1935, 0.4832, 0.7549], ["O", "4c", 0.2189, 0.742, 0.9101]], "relaxed_in": "r²SCAN+rVV10", "starting_structure": "a measured one from the Crystallography Open Database"}, "values": {"mean_charges_e": {"Sn": 1.47, "H": 0.08, "C": 0.41, "O": -1.26}, "charges_of_unlike_sites_e": {"C1": 1.7, "C2": 0.0, "C3": -0.02, "C4": -0.03, "C5": -0.04, "C6": -0.03, "C7": 1.71, "C8": -0.02}, "mean_basin_volumes_Å3": {"Sn": 22.2, "H": 6.7, "C": 9.0, "O": 15.5}}, "ground_state": {"method": "r²SCAN+rVV10", "program": "our DFT code", "energy_above_hull_meV_per_atom": 233, "magnetic_order": "none"}, "notes_on_the_results": {"notes": ["The basins leave out 2% of the cell, where the density is under 0.001 electrons per bohr³."]}, "run_times": {"this_property": ["Our DFT code, r²SCAN+rVV10 single point with Bader charges (34 atoms, 108 k-points): 38 s on 16 vCPUs (Intel Xeon)."]}}